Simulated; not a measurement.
{"formula": "PdPt8In2", "space_group": "Immm", "property": "orbital make-up of the electronic states", "method": {"name": "r²SCAN, with Löwdin's projections of the states", "program": "our DFT code", "known_error": "In our tests on 61 crystals, our DFT code and VASP agreed within 0.05 eV on a centre and 1 point on a share nine times in ten, but another choice of orbitals often changes a share by 10 to 60% of itself, and typically moves a centre by 0.1 eV, or by 0.3 for an early metal's d and 0.7 for a metal's p."}, "notes": ["Our DFT code projects the states on free atoms' orbitals, made orthogonal by Löwdin's method, and our own script averages over energy, so counts and shares are approximate.", "A shell's centre is the mean energy of the middle 80% of its filled states, over all its element's atoms, and its marks are the means around their 10% and 90% points. Its count includes its share of the bonds, so a formally empty shell has one too.", "Energies are from the Fermi level, and states are counted down to −12 eV, or −17 for In 5s and In 5p. A shell may have gaps between its marks, so its centre is a mean and needn't be a level. Weight in a distant band can pull a mark far out, and the centre too.", "Densities of states are of both spins, and are converged to about 5%, except beside narrow peaks and in dips. Those at the Fermi level are averaged over about 0.1 eV, so beside a steep edge they take in its tail.", "The rest of the states lies in shells that aren't named, such as most elements' outer s, or in no orbital, as between the atoms. Most metals' empty p shells aren't projected on, so their neighbours' counts and shares take in part of that weight.", "These states are calculated without spin–orbit coupling, which would split In 5p and Pt 5d."], "values": {"filled_shells": {"Pd 4d": {"electrons_per_atom": 9.2, "centre_eV": -2.91, "lower_mark_eV": -5.5, "upper_mark_eV": -0.6}, "Pt 5d": {"electrons_per_atom": 9.0, "centre_eV": -3.11, "lower_mark_eV": -5.6, "upper_mark_eV": -0.8}, "In 5s": {"electrons_per_atom": 1.1, "centre_eV": -6.52, "lower_mark_eV": -8.8, "upper_mark_eV": -2.1}, "In 5p": {"electrons_per_atom": 2.0, "centre_eV": -4.16, "lower_mark_eV": -7.3, "upper_mark_eV": -1.1}}, "states_at_the_fermi_level_per_eV_per_atom": 0.83, "mean_states_per_eV_per_atom_in_ranges_from_the_fermi_level": {"−1.5 to 0 eV": 1.18, "−0.3 to 0 eV": 1.05, "0 to 0.3 eV": 0.66, "0 to 1.5 eV": 0.42}, "shares_at_the_fermi_level_percent": {"Pt 5d": 77, "Pd 4d": 8, "In 5p": 4, "In 5s": 1, "the rest": 9}, "states_at_the_fermi_level_per_eV_per_atom_of_its_element": {"Pd 4d": 0.74, "Pt 5d": 0.88, "In 5s": 0.062, "In 5p": 0.19}}, "structure": {"cell": {"a": 3.95, "b": 8.149, "c": 11.44}, "sites": [["Pd", "2a", 0, 0, 0], ["Pt", "4h", 0, 0.2594, 0.5], ["Pt", "4j", 0.5, 0, 0.1747], ["Pt", "8l", 0, 0.2483, 0.1637], ["In", "4i", 0, 0, 0.3514]], "relaxed_in": "r²SCAN", "starting_structure": "a calculated one from the Alexandria database"}, "ground_state": {"method": "r²SCAN", "program": "our DFT code", "energy_above_hull_meV_per_atom": 59, "magnetic_order": "none"}, "notes_on_the_results": {"notes": ["Within 1.5 eV of the Fermi level the density of states, per eV and atom and averaged over about 0.1 eV, is highest (1.58) at the lower end of that range. Within 1.5 eV of the Fermi level it is lowest (0.27) at the upper end of that range."]}, "run_times": {"this_property": ["Our DFT code, r²SCAN single point with density of states (11 atoms, 10×10×10 k-mesh, 19×19×19 k-mesh for the density of states): 2.9 min on 16 vCPUs (Intel Xeon)."]}}